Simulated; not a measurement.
{"formula": "C2H5Cl5GaP5", "space_group": "P2_1/c", "property": "electric field gradients and quadrupole couplings", "method": {"name": "r²SCAN+rVV10", "program": "dft", "known_error": "In our tests on 74 crystals, 83 quadrupole couplings of various elements lay typically 10% from the measured ones, and within 25% four times in five, though small ones can be far off."}, "notes": ["The gradients are for atoms at rest. Vzz is the tensor's principal value of largest size. A coupling is the size of eQVzz/h, for the isotope's tabulated quadrupole moment Q (Stone, IAEA, INDC(NDS)-0833, 2021). A site's number counts its element's sites in the structure's order.", "Our tests had no ²H. Where water or a CH₃, NH₃ or NH₄ group turns, a measured coupling is an average, and can be far smaller.", "The remaining notes are on the crystal's structure and ground state.", "In a crystal of molecules, the gap in r²SCAN+rVV10 was typically 35 to 45% narrower than by G₀W₀ in our tests."], "caution": "Some of these results are doubtful; see the notes after them.", "values": {"sites": {"Ga": {"Vzz_1e21_V_per_m2": 1.95, "asymmetry": 0.12, "isotope": "69Ga", "quadrupole_coupling_size_MHz": 8.08, "highest_NQR_line_MHz": 4.05}, "C1": {"Vzz_1e21_V_per_m2": 1.53, "asymmetry": 0.15}, "C2": {"Vzz_1e21_V_per_m2": 1.82, "asymmetry": 0.4}, "P1": {"Vzz_1e21_V_per_m2": 7.52, "asymmetry": 0.9}, "P2": {"Vzz_1e21_V_per_m2": 3.95, "asymmetry": 0.25}, "P3": {"Vzz_1e21_V_per_m2": 9.6, "asymmetry": 0.43}, "P4": {"Vzz_1e21_V_per_m2": 7.45, "asymmetry": 0.95}, "P5": {"Vzz_1e21_V_per_m2": 4.55, "asymmetry": 0.36}, "H1": {"Vzz_1e21_V_per_m2": 2.8, "asymmetry": 0.03, "isotope": "2H", "quadrupole_coupling_size_MHz": 0.194, "highest_NQR_line_MHz": 0.147}, "H2": {"Vzz_1e21_V_per_m2": 2.78, "asymmetry": 0.04, "isotope": "2H", "quadrupole_coupling_size_MHz": 0.192, "highest_NQR_line_MHz": 0.146}, "H3": {"Vzz_1e21_V_per_m2": 2.63, "asymmetry": 0.03, "isotope": "2H", "quadrupole_coupling_size_MHz": 0.182, "highest_NQR_line_MHz": 0.138}, "H4": {"Vzz_1e21_V_per_m2": 2.8, "asymmetry": 0.04, "isotope": "2H", "quadrupole_coupling_size_MHz": 0.193, "highest_NQR_line_MHz": 0.147}, "H5": {"Vzz_1e21_V_per_m2": 2.66, "asymmetry": 0.03, "isotope": "2H", "quadrupole_coupling_size_MHz": 0.184, "highest_NQR_line_MHz": 0.139}, "Cl1": {"Vzz_1e21_V_per_m2": 17.2, "asymmetry": 0.12, "Vzz_axis": "towards a neighbouring Ga", "isotope": "35Cl", "quadrupole_coupling_size_MHz": 33.9, "highest_NQR_line_MHz": 17.0}, "Cl2": {"Vzz_1e21_V_per_m2": 16.8, "asymmetry": 0.03, "Vzz_axis": "towards a neighbouring Ga", "isotope": "35Cl", "quadrupole_coupling_size_MHz": 33.2, "highest_NQR_line_MHz": 16.6}, "Cl3": {"Vzz_1e21_V_per_m2": 17.3, "asymmetry": 0.04, "Vzz_axis": "towards a neighbouring Ga", "isotope": "35Cl", "quadrupole_coupling_size_MHz": 34.2, "highest_NQR_line_MHz": 17.1}, "Cl4": {"Vzz_1e21_V_per_m2": 15.1, "asymmetry": 0.05, "Vzz_axis": "towards a neighbouring Ga", "isotope": "35Cl", "quadrupole_coupling_size_MHz": 29.9, "highest_NQR_line_MHz": 15.0}, "Cl5": {"Vzz_1e21_V_per_m2": 27.4, "asymmetry": 0.12, "Vzz_axis": "towards a neighbouring P", "isotope": "35Cl", "quadrupole_coupling_size_MHz": 54.1, "highest_NQR_line_MHz": 27.1}}}, "structure": {"cell": {"a": 12.552, "b": 8.907, "c": 14.224, "beta": 121.39}, "sites": [["Ga", "4e", 0.2117, 0.1796, 0.1665], ["C", "4e", 0.0677, 0.6373, 0.2738], ["C", "4e", 0.1539, 0.5974, 0.3951], ["P", "4e", 0.2494, 0.5407, 0.961], ["P", "4e", 0.2699, 0.5963, 0.1237], ["P", "4e", 0.2869, 0.721, 0.4635], ["P", "4e", 0.403, 0.7206, 0.6411], ["P", "4e", 0.4364, 0.538, 0.1193], ["H", "4e", 0.0116, 0.0607, 0.2617], ["H", "4e", 0.0312, 0.7514, 0.263], ["H", "4e", 0.1067, 0.6076, 0.4415], ["H", "4e", 0.1144, 0.6256, 0.2275], ["H", "4e", 0.1911, 0.0165, 0.9062], ["Cl", "4e", 0.0539, 0.1855, 0.5479], ["Cl", "4e", 0.1558, 0.55, 0.6727], ["Cl", "4e", 0.2974, 0.2169, 0.8285], ["Cl", "4e", 0.3463, 0.1692, 0.1109], ["Cl", "4e", 0.3912, 0.6742, 0.396]], "relaxed_in": "r²SCAN+rVV10", "starting_structure": "a measured one from the Crystallography Open Database"}, "ground_state": {"method": "r²SCAN+rVV10", "program": "dft", "energy_above_hull_meV_per_atom": 23, "magnetic_order": "none"}, "notes_on_the_results": {"notes": ["By Löwdin's projections, Cl1's p orbital along the axis of Vzz holds 1.63 electrons, and the two across it 1.91 each on average; Cl3's p orbital along the axis of Vzz holds 1.63 electrons, and the two across it 1.92 each on average; Cl5's p orbital along the axis of Vzz holds 1.42 electrons, and the two across it 1.92 each on average. These counts move charge from anions to cations, so they compare only between sites with like neighbours, and to about 0.03 electron. In our tests such counts followed large changes of a gradient, but not always those of about 10%.", "Where the asymmetry is near 1, Vzz's sign and axis say little."]}, "run_times": {"this_property": ["r²SCAN+rVV10 single point with electric field gradients (72 atoms, 36 k-points): 62 s on 16 vCPUs (Intel Xeon).", "r²SCAN+rVV10 single point (72 atoms, 36 k-points): 70 s on 16 vCPUs (Intel Xeon).", "Together these used 35 vCPU-minutes."]}}